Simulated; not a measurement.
{"formula": "Ba3Pd4Bi2", "space_group": "C2/m", "property": "orbital make-up of the electronic states", "method": {"name": "r²SCAN+rVV10, with Löwdin's projections of the states", "program": "our DFT code", "known_error": "In our tests on 61 crystals, our DFT code and VASP agreed within 0.05 eV on a centre and 1 point on a share nine times in ten, but another choice of orbitals often changes a share by 10 to 60% of itself, and typically moves a centre by 0.1 eV, or by 0.3 for an early metal's d and 0.7 for a metal's p."}, "notes": ["Our DFT code projects the states on free atoms' orbitals, made orthogonal by Löwdin's method, and our own script averages over energy, so counts and shares are approximate.", "A shell's centre is the mean energy of the middle 80% of its filled states, over all its element's atoms, and its marks are the means around their 10% and 90% points. Its count includes its share of the bonds, so a formally empty shell has one too.", "Energies are from the Fermi level, and states are counted down to −12 eV, or −17 for Ba 5p, Bi 6s and Bi 6p. A shell may have gaps between its marks, so its centre is a mean and needn't be a level. Weight in a distant band can pull a mark far out, and the centre too.", "Densities of states are of both spins, and are converged to about 5%, except beside narrow peaks and in dips. Those at the Fermi level are averaged over about 0.1 eV, so beside a steep edge they take in its tail.", "The rest of the states lies in shells that aren't named, such as most elements' outer s, or in no orbital, as between the atoms. Most metals' empty p shells aren't projected on, so their neighbours' counts and shares take in part of that weight.", "The empty d shell of Ba is projected on for the shares, and not for the counts.", "The d shell of Ba is wide enough to take in part of the neighbours' states, so its weight at the Fermi level can be too high.", "These states are calculated without spin–orbit coupling, which would split Ba 5p and Bi 6p."], "structure": {"cell": {"a": 11.415, "b": 4.82, "c": 9.153, "beta": 97.69}, "sites": [["Ba", "2a", 0, 0, 0], ["Ba", "4i", 0.3693, 0, 0.6182], ["Pd", "4i", 0.0777, 0, 0.6284], ["Pd", "4i", 0.2507, 0, 0.9144], ["Bi", "4i", 0.332, 0, 0.2156]], "relaxed_in": "r²SCAN+rVV10", "starting_structure": "a calculated one from the Alexandria database"}, "values": {"filled_shells": {"Ba 5p": {"electrons_per_atom": 6.0, "centre_eV": -13.82, "lower_mark_eV": -14.1, "upper_mark_eV": -13.3}, "Pd 4d": {"electrons_per_atom": 9.5, "centre_eV": -2.62, "lower_mark_eV": -3.9, "upper_mark_eV": -1.5}, "Bi 6s": {"electrons_per_atom": 1.8, "centre_eV": -11.03, "lower_mark_eV": -11.5, "upper_mark_eV": -6.8}, "Bi 6p": {"electrons_per_atom": 4.0, "centre_eV": -2.59, "lower_mark_eV": -4.7, "upper_mark_eV": -0.5}}, "states_at_the_fermi_level_per_eV_per_atom": 0.21, "mean_states_per_eV_per_atom_in_ranges_from_the_fermi_level": {"−1.5 to 0 eV": 0.61, "−0.3 to 0 eV": 0.31, "0 to 0.3 eV": 0.22, "0 to 1.5 eV": 0.42}, "shares_at_the_fermi_level_percent": {"Bi 6p": 29, "Pd 4d": 28, "Ba 5d": 26, "Bi 6s": 2, "the rest": 15}, "states_at_the_fermi_level_per_eV_per_atom_of_its_element": {"Ba 5d": 0.16, "Pd 4d": 0.14, "Bi 6s": 0.014, "Bi 6p": 0.28}}, "ground_state": {"method": "r²SCAN+rVV10", "program": "our DFT code", "energy_above_hull_meV_per_atom": 50, "magnetic_order": "none"}, "notes_on_the_results": {"notes": ["Within 1.5 eV of the Fermi level the density of states, per eV and atom and averaged over about 0.1 eV, is highest (0.89) at −0.65 eV. Within 1.5 eV of the Fermi level it is lowest (0.21) at the Fermi level."]}, "run_times": {"this_property": ["Our DFT code, r²SCAN+rVV10 single point with density of states, 2 runs (9 atoms, 256 k-points, 1,800-point k-mesh for the density of states): 40 to 70 s each on 16 vCPUs (AMD EPYC).", "Of these, the runs added for the analysis of the shells (methods run: r²SCAN+rVV10) used 19 vCPU-minutes.", "Of these, the runs added for the analysis of the Fermi level (methods run: r²SCAN+rVV10) used 11 vCPU-minutes.", "A calculation may also rest on runs that weren't added for it."]}}